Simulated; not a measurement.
{"formula": "Na3Cd2IrO6", "space_group": "C2/m", "property": "Mössbauer parameters", "of": {"nucleus": "193Ir"}, "method": {"name": "r²SCAN", "program": "dft", "known_error": "These runs use the DFT code's usual PAW data, as the ground state did."}, "notes": ["The hyperfine field rests on the calculated magnetic order, leaves out its orbital and dipolar parts, which can be as large, and isn't given as a value. It has hardly been tested at this nucleus, and may be several times off.", "Spin–orbit coupling is left out, which can move the gradients at and beside Ir. In our tests it moved some heavy elements' by next to nothing, and Bi's in Bi₂Se₃ by over half.", "The gradients are those of the magnetic state, whose order, uneven filling of the orbitals or slight distortion can give a site a gradient or an asymmetry that the structure's symmetry forbids.", "The gradient at Ir depends on how its open d shell is filled, which spin–orbit coupling, left out here, can change. In our tests on four salts of Fe with nearly degenerate d orbitals, the splittings were mostly 1.6 to 3 times too large.", "The remaining notes are on the crystal's structure and ground state.", "Without a U, r²SCAN can turn an insulating oxide or halide with moments into a metal.", "The magnetic orders were compared without spin–orbit coupling, which is strong on Ir, and can change which is lowest.", "r²SCAN can give a metal moments that are too large, or that the real one lacks, and can choose the wrong order."], "caution": "The crystal's structure or ground state is in some doubt; see the notes after the results.", "structure": {"cell": {"a": 5.685, "b": 9.835, "c": 5.648, "beta": 110.46}, "sites": [["Na", "2a", 0, 0, 0], ["Na", "4g", 0, 0.3322, 0], ["Cd", "4h", 0, 0.1685, 0.5], ["Ir", "2d", 0, 0.5, 0.5], ["O", "4i", 0.2833, 0, 0.7046], ["O", "8j", 0.2168, 0.3535, 0.7172]], "relaxed_in": "r²SCAN", "starting_structure": "a measured one from the Crystallography Open Database"}, "values": {"sites": {"Ir": {"isomer_shift_mm_per_s": -0.1, "quadrupole_splitting_mm_per_s": 2.25, "Vzz_1e21_V_per_m2": 14.6, "asymmetry": 0.06, "Vzz_axis": "towards a neighbouring O", "contact_hyperfine_field_T": null}}}, "ground_state": {"method": "r²SCAN", "program": "dft", "energy_above_hull_meV_per_atom": 17, "magnetic_order": "antiferromagnetic"}, "notes_on_the_results": {"notes": ["The parameters are for atoms at rest. Velocities are for the γ ray of 73 keV. The splitting has the sign of eQVzz, for the ground level's tabulated quadrupole moment Q of +751 mb (Stone, IAEA, INDC(NDS)-0833, 2021).", "At Ir the calculation gives a contact hyperfine field of size 57.2 T.", "By Löwdin's projections in the DFT code, Ir's d orbitals hold 6.76 electrons, and dxy + dx²−y² − (dxz + dyz)/2 − dz² is +0.30, with z along the axis of Vzz. These counts move charge from anions to cations, so they compare only between sites with like neighbours, and to about 0.03 electron. A positive imbalance makes Vzz more positive, but uneven p orbitals, which aren't counted, often outweigh it.", "The isomer shift is against Ir metal, from the density at the nucleus by a straight line that is fitted to the measured shifts of 7 sites. So few sites make the known error itself unsure, and five of them are complex ions, which we calculated in salts of our own choice.", "The remaining notes are on the crystal's structure and ground state.", "Spin–orbit coupling takes the ground state's density of states at the Fermi level from 0.08 to 0.14 per eV per atom.", "By the formula's charges, its Ir has four 5d electrons, and in an octahedron spin–orbit coupling usually leaves such an ion with no moment (J = 0). So the real crystal may well have no moments on Ir, and no order of them. In our tests K₂OsBr₆ and Ba₂YIrO₆ kept their moments even with the coupling, though both are really non-magnetic (Warzanowski et al., doi:10.1103/PhysRevB.108.125120, 2023; and Hammerath et al., arXiv:1707.06027, 2017)."]}, "run_times": {"this_property": ["r²SCAN single point with electric field gradients (24 atoms, 726 k-points, spin-polarised): 2.5 min on 16 vCPUs (Intel Xeon).", "r²SCAN single point with electric field gradients on a coarser k-mesh as a check (24 atoms, 300 k-points, spin-polarised): 58 s on 16 vCPUs (Intel Xeon).", "r²SCAN single point (24 atoms, 400 k-points, spin-polarised): 1.7 min on 16 vCPUs (AMD EPYC).", "Together these used 83 vCPU-minutes."]}}